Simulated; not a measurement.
{"formula": "BaSO4", "space_group": "Cmcm", "property": "spin–orbit splittings at the band edges", "method": {"name": "r²SCAN with spin–orbit coupling", "program": "dft", "known_error": "In our tests on 11 semiconductors with no atom heavier than tellurium, r²SCAN's split-off energies were typically 5% under the measured ones (in Carrier and Wei, arXiv:cond-mat/0403409), while its gaps are usually too narrow, and its spin splittings have had only one test against measurement (Sakano et al., arXiv:1205.3005)."}, "notes": ["The bands, and so the gap, were made self-consistent with spin–orbit coupling, with no atom moved.", "The crystal has an inversion, which with time reversal keeps every level twofold, so no band's spins are split.", "Coordinates of k are in the reciprocal axes of the conventional cell.", "The remaining notes are on the crystal's structure and ground state.", "The gap in r²SCAN is typically 20 to 30% too narrow, by our tests."], "values": {"r²SCAN_gap_without_the_coupling_eV": 6.34, "r²SCAN_gap_with_the_coupling_eV": 6.34, "valence_top_at": "near k = (1, 0, 0.17)", "conduction_bottom_at": "Γ", "valence_spin_splitting_meV": 0, "valence_spin_splitting_coefficient_α_eV_Å": 0, "conduction_spin_splitting_meV": 0, "conduction_spin_splitting_coefficient_α_eV_Å": 0}, "structure": {"cell": {"a": 7.614, "b": 6.875, "c": 7.793}, "sites": [["Ba", "4c", 0, 0.1728, 0.25], ["S", "4c", 0, 0.6721, 0.25], ["O", "8f", 0, 0.2002, 0.5966], ["O", "8g", 0.1574, 0.5453, 0.25]], "relaxed_in": "r²SCAN", "starting_structure": "a calculated one from the Alexandria database"}, "ground_state": {"method": "r²SCAN", "program": "dft", "energy_above_hull_meV_per_atom": 46, "magnetic_order": "none"}, "notes_on_the_results": {"notes": ["Without the coupling, neither edge is a threefold level that lies clear of the other bands, so no split-off energy is given.", "The remaining notes are on the crystal's structure and ground state.", "The crystal lies 46 meV per atom above another structure of this formula, a measured one (COD 8107510) in space group Pnma."]}, "run_times": {"this_property": ["r²SCAN+SOC single point with band energies (12 atoms, 63 k-points, with a search for the band edges over many further k-points): 20 s on 16 vCPUs (Intel Xeon)."]}}